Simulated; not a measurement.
{"formula": "Na5MnS4", "space_group": "Pmmn", "property": "effective masses", "method": {"name": "r²SCAN without spin–orbit coupling or phonons, as the bare bands' conductivity masses, averaged over each edge's carriers at 300 K", "program": "The DFT code and BoltzTraP2 26.3.1"}, "notes": ["A carrier's mass is the harmonic mean over directions.", "The distance to the next band is the least at one k-point, among the states within 0.1 eV of the edge.", "A density-of-states mass is that of one band with both spins which would hold as many carriers.", "The moments are held in their order, which a real crystal may have lost at 300 K. Another order, even of nearly the same energy, can halve or double a heavy mass.", "The remaining notes are on the crystal's structure and ground state.", "r²SCAN can choose the wrong magnetic order, or give one to a crystal that really has none."], "caution": "Some of these results are doubtful; see the notes after them.", "values": {"electron_mass_mₑ": 3.3, "electron_masses_by_direction_mₑ": {"along a": 1.9, "along b": 3.5, "along c": 9.4}, "electron_density_of_states_mass_mₑ": 2.5, "effective_density_of_conduction_states_at_300_K_per_cm3": 9.7e+19, "conduction_bottom_at": "Γ", "distance_to_the_next_conduction_band_of_its_spin_eV": 0.0, "distance_to_the_conduction_bottom_of_the_other_spin_eV": 1.92, "hole_mass_mₑ": 2.1, "hole_masses_by_direction_mₑ": {"along a": 0.87, "along b": 3.9, "along c": 23}, "hole_density_of_states_mass_mₑ": 2.6, "effective_density_of_valence_states_at_300_K_per_cm3": 1e+20, "valence_top_at": "Γ", "distance_to_the_next_valence_band_of_its_spin_eV": 0.0, "distance_to_the_valence_top_of_the_other_spin_eV": 0.94}, "structure": {"origin_choice": 2, "cell": {"a": 8.756, "b": 8.914, "c": 6.206}, "sites": [["Na", "2a", 0.25, 0.25, 0.161], ["Na", "8g", 0.0174, 0.5511, 0.2561], ["Mn", "2b", 0.25, 0.75, 0.7734], ["S", "4e", 0.25, 0.5213, 0.9518], ["S", "4f", 0.5146, 0.25, 0.3976]], "relaxed_in": "r²SCAN", "starting_structure": "a calculated one from the Alexandria database"}, "ground_state": {"method": "r²SCAN", "program": "dft", "energy_above_hull_meV_per_atom": 53, "magnetic_order": "ferromagnetic"}, "notes_on_the_results": {"notes": ["The gap of these bands, 0.39 eV, is well under HSE06's, 1.11, but HSE06 can overstate the gaps of such compounds, so either may be the nearer.", "The real crystal may be a metal, without these band edges.", "The remaining notes are on the crystal's structure and ground state.", "Without a U, the gap in r²SCAN of a compound with moments on an open d shell can be several times too narrow."], "on_the_method": {"known_error": "We have no test on magnets or on bands as narrow as its electrons', whose masses depend strongly on the functional, and whose real carriers often hop as small polarons."}}, "run_times": {"this_property": ["r²SCAN single point with band energies, 6 runs (20 atoms, 128 k-points, spin-polarised): from 27 s (bands at 30 k-points) to 2.9 min (bands at 320 k-points) on 16 vCPUs, summing to 7.5 min.", "BoltzTraP2, band interpolation and Boltzmann transport (20 atoms, 6 bands, 457 irreducible k-points): 10 s on 4 vCPUs (AMD EPYC).", "Together these used 2.0 vCPU-hours."]}}